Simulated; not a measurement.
{"formula": "C2H6N2O", "space_group": "P2_12_12_1", "property": "Bader charges", "method": {"name": "r²SCAN+rVV10, with Bader's analysis of the density", "program": "our DFT code", "known_error": "In our tests on over 100 crystals, our DFT code's and VASP's mean charges of an element differed by 0.01 e in the median, and by about 0.3 e at most, in perchlorates, where our DFT code's match a calculation with all the electrons."}, "notes": ["Sites are numbered by element in the order of the structure's list, and are given only where an element's atoms differ by 0.05 e or more.", "A Bader charge is not an oxidation state: in a salt it's usually smaller, and in an alloy it also counts how the atoms share the space.", "Our own script averages the atoms' charges, and gives any maximum of the density on a bond between two like atoms of a non-metal or metalloid to those atoms.", "The remaining notes are on the crystal's structure and ground state.", "In a crystal of molecules, the gap in r²SCAN+rVV10 was typically 35 to 45% narrower than by G₀W₀ in our tests."], "structure": {"cell": {"a": 6.594, "b": 6.527, "c": 8.564}, "sites": [["C", "4a", 0.1381, 0.1541, 0.3169], ["C", "4a", 0.1878, 0.5173, 0.8323], ["H", "4a", 0.0151, 0.1941, 0.2366], ["H", "4a", 0.0637, 0.2349, 0.8707], ["H", "4a", 0.0818, 0.0409, 0.3995], ["H", "4a", 0.1527, 0.3594, 0.5119], ["H", "4a", 0.2103, 0.3365, 0.026], ["H", "4a", 0.2375, 0.9148, 0.7514], ["O", "4a", 0.125, 0.5355, 0.6944], ["N", "4a", 0.1556, 0.3452, 0.9156], ["N", "4a", 0.209, 0.3306, 0.4036]], "relaxed_in": "r²SCAN+rVV10", "starting_structure": "a measured one from the Crystallography Open Database"}, "values": {"mean_charges_e": {"C": 1.18, "H": 0.26, "O": -1.3, "N": -1.32}, "charges_of_unlike_sites_e": {"C1": 0.36, "C2": 2.0, "H1": 0.02, "H2": 0.5, "H3": 0.05, "H4": 0.48, "H5": 0.48, "H6": 0.05}, "mean_basin_volumes_Å3": {"C": 6.6, "H": 4.6, "O": 16.2, "N": 15.8}}, "ground_state": {"method": "r²SCAN+rVV10", "program": "our DFT code", "energy_above_hull_meV_per_atom": 66, "magnetic_order": "none"}, "notes_on_the_results": {"notes": ["The basins leave out 4% of the cell, where the density is under 0.001 electrons per bohr³.", "The remaining notes are on the crystal's structure and ground state.", "Its volume ends 5% smaller than in the measured structure from which it began. The calculation leaves out thermal and zero-point expansion."]}, "run_times": {"this_property": ["Our DFT code, r²SCAN+rVV10 single point with Bader charges (44 atoms, 96 k-points): 16 s on 16 vCPUs (Intel Xeon)."]}}